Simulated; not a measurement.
{"formula": "Li3Sb2(PO4)3", "space_group": "P2_1/c", "property": "point defect", "of": {"defect": "Sb vacancy", "site_is_one_of": [["Sb", "4e", 0.1794, 0.5773, 0.427], ["Sb", "4e", 0.3507, 0.499, 0.079]]}, "method": {"name": "r²SCAN supercell at one k-point, searched from several starting structures in PBEsol, corrected for its size, and set against HSE06's band edges", "program": "VASP 6.6.1, with our DFT code for the band edges and the permittivity, and pydefect 0.10.1 for the correction"}, "notes": ["Charges from +1 to −3 were calculated, in a supercell of 80 atoms whose images lie 8.7 Å apart. There, at one mean-value k-point, away from Γ, VASP relaxed 32 defect structures with PBEsol, and then, with r²SCAN, the best at each charge that the defect held. A relaxation stops, often at its first step in the second functional, once it is predicted to gain under 4 meV more in the first or 8 meV in the second, and that gain is counted. One that runs out of steps may have up to 50 meV left. The size correction (after Kumagai and Oba) uses a static permittivity of 8.4 to 19.5 by axis.", "The band edges are HSE06's, by our DFT code, 5.2 eV apart. Aligned by the mean electrostatic potential, HSE06's valence-band top lies 0.59 eV below r²SCAN's, and its conduction-band bottom 0.33 eV above r²SCAN's, whose gap is 4.27 eV with the supercell's settings. These values leave out spin–orbit coupling, which narrows the ground state's gap by 0.04 eV. Unless it is said below, a deep level stays put while those edges move, so its depth changes by that edge's shift.", "Only the nearest neighbours are listed, so longer bonds may be left out.", "The remaining notes are on the crystal's structure and ground state.", "The gap in r²SCAN is typically 20 to 30% too narrow, by our tests."], "caution": "Some of these results are doubtful; see the notes after them.", "structure": {"cell": {"a": 8.693, "b": 9.338, "c": 15.597, "beta": 125.47}, "sites": [["Li", "4e", 0.1309, 0.2784, 0.3044], ["Li", "4e", 0.2881, 0.1238, 0.1835], ["Li", "4e", 0.3256, 0.7143, 0.225], ["Sb", "4e", 0.1794, 0.5773, 0.427], ["Sb", "4e", 0.3507, 0.499, 0.079], ["P", "4e", 0.0595, 0.2285, 0.9813], ["P", "4e", 0.2155, 0.5217, 0.8301], ["P", "4e", 0.4597, 0.0948, 0.8237], ["O", "4e", 0.0223, 0.137, 0.05], ["O", "4e", 0.092, 0.1272, 0.9137], ["O", "4e", 0.1117, 0.0847, 0.2361], ["O", "4e", 0.0922, 0.6408, 0.8222], ["O", "4e", 0.0917, 0.6682, 0.0917], ["O", "4e", 0.252, 0.2009, 0.5676], ["O", "4e", 0.3362, 0.0876, 0.863], ["O", "4e", 0.31, 0.4267, 0.9292], ["O", "4e", 0.3372, 0.5347, 0.5913], ["O", "4e", 0.384, 0.5906, 0.8298], ["O", "4e", 0.3885, 0.509, 0.2297], ["O", "4e", 0.4747, 0.2466, 0.793]], "relaxed_in": "r²SCAN", "starting_structure": "a calculated one from the Materials Project"}, "values": {"stable_charges": null, "transition_levels": null, "formation_energy_with_fermi_level_at_valence_band_top_eV": null, "formation_energy_with_fermi_level_in_mid_gap_eV": null}, "ground_state": {"method": "r²SCAN", "program": "our DFT code", "energy_above_hull_meV_per_atom": 50, "magnetic_order": "none"}, "notes_on_the_results": {"notes": ["The defect's levels aren't settled, since at a charge of +1, 0, −1 and −3 the whole cell rearranged. Started from the same rearrangement, the perfect supercell gains nothing that matters in PBEsol, so the rearrangement is the defect's own, and reaches too far for this cell.", "The study goes on without counting those runs of the defect, so none of the numbers below is settled. That leaves no calculated state at a charge of −3, though one there may be stable. It may lie far lower, so any formation energy below may be far too high, and any charge beyond those that were calculated is a guess. As the Fermi level rises through the gap, the defect's charge goes from 0 to −1. (0/−1) lies 1.41 eV above the valence-band top and 3.78 eV below the conduction-band bottom: its hole traps itself on a single O (one with 1 Li and 1 P neighbours). That comes from the closed shell's own orbital, counted from the band edge, which avoids the self-interaction that spreads such a carrier. This level moves with that edge, so HSE06's shift is no part of its depth.", "At a charge of −1, one O atom nearby moves 1.9 Å, and then has 1 O at 1.49 Å and 1 P at 1.64 Å, while one other O atom moves 1.5 Å towards the site. At a charge of 0 the defect has the trapped hole. 71% of its orbital is on one O, with 22% on another O nearby. The first O's bond to P, of 1.49 Å, lengthens by 0.08 Å, and its bond to Li, of 1.89 Å, lengthens by 0.14 Å.", "Formation energy, not settled: 3.64 eV with the Fermi level in mid-gap (4.82 eV at the valence-band top and 1.04 eV at the conduction-band bottom), under the conditions of growth that favour the defect most, with a chemical potential, counted from the element at 0 K, of −1.85 eV for Sb, in equilibrium with solid Li₃PO₄ from the Materials Project, solid SbPO₄ from the Materials Project, solid Li₄P₂O₇ from the Materials Project and solid SbO(PO₄) from the Materials Project. Under the conditions that favour it least, it costs 1.85 eV more. These energies put the crystal 50 meV per atom above its competing phases of other formulas, so it is taken as level with them, which narrows the chemical potentials' range or fixes them.", "At a charge of 0 the defect can capture an electron from the conduction-band bottom, which frees 3.78 eV. Its luminescence isn't settled, since its levels aren't, so these numbers are only for information. The atoms then move, by 2.8 amu^½ Å in mass-weighted distance, and give 1.62 eV to phonons, so the emission peaks at 2.16 eV. Of that relaxation, 0.45 eV is the correction for the cell's size, mostly for the ions' polarisation beyond it. The motion and its forces are only those within the cell. By the forces that set off that motion, the phonons' mean energy is 83 meV, and so the Huang–Rhys factor is 20. That makes the band 0.86 eV wide at half its height in the cold, and 0.90 eV at 300 K. The two states' parabolas cross 0.72 eV up, which is the classical barrier to capture without light. Any error in HSE06's gap passes into these energies.", "At a charge of +1, 0, −1 and −3 at least one starting structure didn't settle, or rearranged the whole cell, and is left out. It didn't settle on every site, so a lower one may have been missed. At a charge of −1 or above, the vacancy's holes can bond the anions around it in many ways. So further starting structures brought those anions together, or moved one towards the empty site. The most promising new structures, if any, were also relaxed in r²SCAN, and count where it finds them clearly lower. A still lower one isn't ruled out.", "These further numbers aren't settled. States at a charge of +1, 0, −1 and −3 aren't counted, since the whole cell rearranged. If they are counted, then by r²SCAN's own states, at +1, 0, −1 and −3, without the trapped one, (+1/−1) lies 0.60 eV above the valence-band top, (−1/−3) lies 2.48 eV above the valence-band top and the uncounted state at a charge of 0 misses being stable by 1.77 eV. The formation energy in mid-gap is then 0.76 eV, under the conditions of growth that favour the defect most.", "The remaining notes are on the crystal's structure and ground state.", "The crystal's relaxation moved far from the starting structure.", "Another structure of this formula, one from the Materials Project in space group P2_1/c too but with its atoms arranged differently, lies 5 meV per atom below the crystal."], "on_the_method": {"known_error": "This sort of defect wasn't checked systematically, but donors' levels deeper than 0.1 eV were 0.4 eV from measured ones on average, and anion vacancies' 0.6 eV; formation energies were 0.5 eV off for Schottky and Frenkel pairs, nearly all in halides, and a like calculation of neutral oxygen vacancies was 0.8 eV off."}}, "run_times": {"this_property": ["Our DFT code, r²SCAN single point (80 atoms, 12 k-points): 15 s on 16 vCPUs (Intel Xeon).", "Our DFT code, HSE06 single point with band energies (80 atoms, 6 k-points, bands at 3 k-points): 6.7 min on 32 vCPUs (Intel Xeon).", "Our DFT code, r²SCAN single point with band energies (80 atoms, 24 k-points, bands at 4 k-points): 23 s on 16 vCPUs (Intel Xeon).", "Our DFT code, r²SCAN DFPT Γ-point phonons, permittivity and Born charges with their ground state (80 atoms, 12 k-points, further k-points of its own for the field's response): 16 min on 16 vCPUs (Intel Xeon).", "pydefect, finite-size charge corrections, 48 runs: 2 to 4 s each on 4 vCPUs, summing to 2.0 min.", "Its runs, timed or not, include those on the perfect crystal, and any on an element, but not those behind its hull of competing phases."]}}